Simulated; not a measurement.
{"material": "amorphous Sn₄₈Zn₃₄In₁₈ oxide", "family": "amorphous oxide semiconductors", "design": {"base": "Sn", "second": "Zn", "second_percent": 34, "third": "In", "third_percent": 18, "fourth": null, "fourth_percent": 0}, "nominal_atomic_percent": {"In": 7.0, "O": 61.09, "Sn": 18.68, "Zn": 13.23}, "method": "One cell of this glass, which learned potentials quenched from the melt and DFT then relaxed. One cell's values scatter about the glass's. Springs kept the hot anions from pairing. So fast a quench leaves more disorder than a real glass has, and the composition may really crystallise or unmix. VASP then calculated the cells in r²SCAN+rVV10 at one k-point, without spin. A cell counts as relaxed if no force is over 0.15 eV/Å. A learned potential proposes how the ions follow a strain or a field, and directions in which it slides are pinned. That can leave one cell's modulus a fifth too high. The moduli are Voigt's averages, an upper bound. Neighbours are counted within 1.32 times the cation's usual distance to its three nearest anions, and their means are over the cations. The mean bond length averages each kind of bond's median. The formation energy is from the elements' crystals and molecules, whose runs had their own cutoff and k-meshes, with no correction. The electrons' responses are plain r²SCAN's. ε∞ is from our DFT code, by perturbation theory on a 3×3×3 mesh, with the cells as VASP had relaxed them. The ions' part of κ is VASP's, with Born charges from a finite field at one k-point. The spectrum is VASP's, of independent electrons on a 3×3×3 mesh, with the empty bands raised by HSE06's shift. Tauc's line is fitted where α is 30,000 to 200,000 per cm, and no gap is given where it ends well below the cells' lowest transitions. The index is at 633 nm, from our DFT code's ε∞, with that spectrum's dispersion.", "check_against_measurements": {"summary": "Against measurements on dense films and bulk glasses of oxides and oxynitrides, this method's mean error, and its root-mean-square error in a change, were: density 1% low and 5% (45 cases); Young's modulus 18% low and 21% (29 cases); index 1% high and 3% (34 cases); dielectric constant κ 3% low and 37% (76 cases); Tauc gap 13% low and 23% (31 cases, and 1 with no value). Over amorphous materials of all sorts, they were 1% high and 2% for 50 bond lengths, and 1% high and 13% for 53 coordination numbers. No formation energy or thermal conductivity was compared. Those cases had ε∞ from VASP's finite field at one k-point, so the index and κ with our DFT code's ε∞ haven't been compared with measurements.", "properties": {"density": {"bar": "met", "least_change_taken_as_resolved": "12%"}, "Young's modulus": {"bar": "missed, with an error in a change of 21% (23% among films), against a bar of 11% and 64% for predicting no change", "least_change_taken_as_resolved": "26%"}, "refractive index": {"bar": "missed, with an error in a change of 4.1% among films, against a bar of 3.5% and 19% for predicting no change", "least_change_taken_as_resolved": "7%"}, "dielectric constant κ": {"bar": "missed, with an error in a change of 37% (45% among films), against a bar of 15% and 90% for predicting no change", "least_change_taken_as_resolved": "57%"}, "mean bond length": {"bar": "missed, with an error in a change of 2.7% among films, against a bar of 2% and 22% for predicting no change", "least_change_taken_as_resolved": "4%"}, "mean coordination number": {"bar": "missed, with an error in a change of 13% (15% among films), against a bar of 10% and 69% for predicting no change", "least_change_taken_as_resolved": "17%"}}}, "atoms_in_the_cell": {"In": 6, "O": 61, "Sn": 19, "Zn": 14}, "density_g_per_cm3": 6.441, "youngs_modulus_gpa": 119.891, "mean_coordination": 5.462, "mean_bond_length_angstrom": 2.07, "formation_energy_ev_per_atom": -1.704, "static_dielectric_constant": 15.386, "refractive_index": 2.154, "bulk_modulus_gpa": 111.353, "shear_modulus_gpa": 45.394, "electronic_dielectric_constant": 4.383, "hse06_gap_between_levels_at_gamma_ev": 2.212, "failures": [], "structure_from_the_learned_potential": {"cubic_cell_side_angstrom": 10.767, "positions_angstrom": {"In": [[0.49, 7.115, 8.955], [7.496, 2.566, 6.55], [9.808, 2.938, 4.176], [4.461, 3.224, 0.642], [5.451, 8.945, 3.457], [1.468, 1.849, 10.126]], "O": [[6.325, 8.298, 8.154], [10.184, 5.312, 9.352], [1.999, 8.626, 1.466], [10.569, 2.983, 0.134], [9.093, 1.439, 5.525], [1.974, 8.381, 8.024], [9.399, 9.534, 4.911], [10.418, 6.671, 4.173], [4.816, 9.53, 1.066], [1.52, 1.128, 1.564], [4.023, 3.261, 2.787], [9.893, 5.56, 1.489], [2.312, 1.826, 4.89], [0.722, 10.533, 3.593], [8.786, 4.17, 7.245], [9.184, 0.631, 0.182], [6.83, 6.17, 10.016], [9.178, 1.698, 2.635], [1.783, 10.539, 10.108], [4.511, 7.914, 5.853], [4.597, 7.225, 2.509], [2.674, 3.872, 7.257], [9.402, 7.722, 9.884], [0.449, 2.508, 8.355], [9.063, 9.849, 8.023], [8.155, 3.885, 10.422], [2.799, 5.668, 5.075], [8.712, 4.694, 4.517], [4.558, 7.307, 10.424], [9.953, 9.191, 2.017], [6.451, 0.459, 7.567], [3.651, 6.082, 7.837], [6.997, 7.335, 4.006], [2.006, 5.807, 2.276], [1.759, 6.136, 10.347], [3.655, 10.322, 3.317], [6.91, 10.34, 2.649], [0.34, 3.849, 5.6], [4.646, 3.484, 9.373], [8.51, 1.893, 8.314], [5.195, 4.784, 4.617], [4.302, 5.24, 1.052], [0.736, 3.625, 2.9], [6.374, 1.314, 10.018], [6.422, 2.337, 1.629], [4.081, 1.16, 0.664], [8.573, 7.074, 6.615], [1.734, 8.565, 5.028], [6.085, 5.438, 6.997], [6.506, 9.762, 5.209], [6.902, 2.219, 4.537], [7.806, 7.151, 1.427], [5.37, 2.735, 6.844], [2.356, 3.615, 0.04], [7.156, 9.686, 10.553], [3.605, 10.424, 6.398], [1.069, 0.29, 6.68], [4.416, 10.178, 8.766], [6.827, 4.913, 2.279], [0.654, 6.403, 6.955], [2.889, 1.53, 8.316]], "Sn": [[1.49, 2.433, 6.657], [4.388, 4.496, 6.505], [2.35, 10.548, 4.843], [3.017, 7.006, 0.95], [8.705, 5.867, 10.669], [7.958, 0.242, 9.2], [6.031, 0.397, 1.05], [10.414, 0.367, 1.823], [0.034, 8.61, 3.832], [2.586, 7.201, 6.395], [4.958, 1.648, 8.53], [9.743, 5.537, 6.107], [0.807, 4.588, 1.02], [2.946, 10.355, 1.29], [9.555, 3.436, 9.004], [5.999, 3.42, 3.332], [5.944, 6.376, 1.086], [5.396, 9.559, 6.87], [2.441, 10.307, 8.189]], "Zn": [[8.291, 8.054, 8.245], [7.764, 0.432, 4.222], [9.87, 10.694, 6.48], [8.59, 8.792, 0.73], [8.418, 2.512, 0.95], [3.802, 5.446, 3.305], [6.141, 6.471, 5.434], [8.391, 6.035, 3.091], [7.987, 8.365, 5.297], [5.548, 6.453, 8.56], [5.394, 8.951, 9.928], [2.945, 4.687, 9.142], [1.128, 5.276, 4.068], [2.289, 2.455, 3.051]]}}, "structure_relaxed_by_dft": {"cubic_cell_side_angstrom": 10.762, "positions_angstrom": {"In": [[0.486, 7.118, 8.949], [7.494, 2.574, 6.539], [9.812, 2.936, 4.17], [4.453, 3.223, 0.651], [5.46, 8.944, 3.451], [1.468, 1.844, 10.126]], "O": [[6.323, 8.287, 8.135], [10.178, 5.315, 9.343], [1.993, 8.626, 1.509], [10.56, 2.98, 0.137], [9.102, 1.449, 5.521], [1.972, 8.382, 8.021], [9.418, 9.527, 4.904], [10.408, 6.665, 4.165], [4.812, 9.522, 1.078], [1.521, 1.132, 1.56], [4.022, 3.24, 2.793], [9.882, 5.565, 1.481], [2.3, 1.833, 4.892], [0.732, 10.534, 3.584], [8.797, 4.169, 7.236], [9.181, 0.63, 0.177], [6.806, 6.164, 10.016], [9.166, 1.689, 2.641], [1.776, 10.516, 10.113], [4.509, 7.913, 5.851], [4.589, 7.226, 2.521], [2.676, 3.859, 7.258], [9.395, 7.725, 9.879], [0.447, 2.509, 8.357], [9.073, 9.842, 8.015], [8.142, 3.891, 10.414], [2.798, 5.668, 5.074], [8.698, 4.682, 4.514], [4.535, 7.306, 10.424], [9.952, 9.185, 2.009], [6.455, 0.457, 7.563], [3.648, 6.078, 7.835], [6.996, 7.337, 4.002], [1.998, 5.803, 2.282], [1.74, 6.144, 10.357], [3.663, 10.334, 3.32], [6.923, 10.328, 2.632], [0.345, 3.861, 5.593], [4.661, 3.491, 9.378], [8.503, 1.899, 8.308], [5.201, 4.774, 4.618], [4.29, 5.238, 1.062], [0.723, 3.618, 2.89], [6.379, 1.313, 10.012], [6.417, 2.326, 1.632], [4.076, 1.156, 0.643], [8.565, 7.067, 6.608], [1.737, 8.566, 5.026], [6.094, 5.416, 6.998], [6.509, 9.77, 5.197], [6.879, 2.202, 4.541], [7.791, 7.153, 1.426], [5.358, 2.723, 6.841], [2.352, 3.614, 0.04], [7.148, 9.678, 10.535], [3.609, 10.425, 6.397], [1.075, 0.291, 6.685], [4.42, 10.165, 8.764], [6.817, 4.908, 2.274], [0.65, 6.412, 6.949], [2.894, 1.528, 8.34]], "Sn": [[1.474, 2.438, 6.655], [4.389, 4.492, 6.504], [2.353, 10.552, 4.845], [3.004, 7.005, 0.963], [8.691, 5.874, 10.657], [7.96, 0.238, 9.184], [6.032, 0.389, 1.04], [10.408, 0.368, 1.82], [0.051, 8.602, 3.814], [2.582, 7.202, 6.392], [4.962, 1.656, 8.535], [9.741, 5.539, 6.094], [0.802, 4.59, 1.018], [2.945, 10.353, 1.295], [9.547, 3.437, 9.003], [5.998, 3.414, 3.33], [5.931, 6.377, 1.095], [5.4, 9.56, 6.857], [2.449, 10.303, 8.195]], "Zn": [[8.284, 8.048, 8.237], [7.776, 0.437, 4.204], [9.874, 10.687, 6.471], [8.576, 8.797, 0.737], [8.412, 2.515, 0.947], [3.806, 5.451, 3.317], [6.151, 6.467, 5.436], [8.397, 6.035, 3.085], [7.991, 8.374, 5.292], [5.546, 6.445, 8.552], [5.393, 8.931, 9.915], [2.948, 4.687, 9.147], [1.132, 5.263, 4.068], [2.285, 2.449, 3.046]]}}, "run_times": ["r²SCAN response to a field in our DFT code, 4 runs (100 to 103 atoms): 29 to 36 s each on one H100."]}